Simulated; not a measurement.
{"formula": "RbNaThSe3", "space_group": "P2_1/m", "property": "Bader charges", "method": {"name": "r²SCAN+rVV10, with Bader's analysis of the density", "program": "our DFT code", "known_error": "In our tests on over 100 crystals, our DFT code's and VASP's mean charges of an element differed by 0.01 e in the median, and by about 0.3 e at most, in perchlorates, where our DFT code's match a calculation with all the electrons."}, "notes": ["Sites are numbered by element in the order of the structure's list, and are given only where an element's atoms differ by 0.05 e or more.", "A Bader charge is not an oxidation state: in a salt it's usually smaller, and in an alloy it also counts how the atoms share the space.", "Our own script averages the atoms' charges, and gives any maximum of the density on a bond between two like atoms of a non-metal or metalloid to those atoms.", "The values leave out spin–orbit coupling.", "The remaining notes are on the crystal's structure and ground state.", "The gap in r²SCAN+rVV10 is typically 20 to 30% too narrow, by our tests."], "caution": "The crystal's structure or ground state is in some doubt; see the notes after the results.", "values": {"mean_charges_e": {"Rb": 0.78, "Na": 0.86, "Th": 2.23, "Se": -1.29}, "charges_of_unlike_sites_e": {"Se1": -1.32, "Se2": -1.29, "Se3": -1.27}, "mean_basin_volumes_Å3": {"Rb": 27.6, "Na": 10.5, "Th": 22.6, "Se": 40.8}}, "structure": {"cell": {"a": 8.18, "b": 4.368, "c": 10.268, "beta": 93.13}, "sites": [["Rb", "2e", 0.0779, 0.25, 0.1647], ["Na", "2e", 0.7698, 0.25, 0.5037], ["Th", "2e", 0.4146, 0.25, 0.8083], ["Se", "2e", 0.1203, 0.25, 0.6611], ["Se", "2e", 0.4389, 0.25, 0.3304], ["Se", "2e", 0.6945, 0.25, 0.0156]], "relaxed_in": "r²SCAN+rVV10", "starting_structure": "a calculated one from the Alexandria database"}, "ground_state": {"method": "r²SCAN+rVV10", "program": "our DFT code", "energy_above_hull_meV_per_atom": 53, "magnetic_order": "none"}, "notes_on_the_results": {"notes": ["The remaining notes are on the crystal's structure and ground state.", "The crystal's relaxation moved far from the starting structure."]}, "run_times": {"this_property": ["Our DFT code, r²SCAN+rVV10 single point with Bader charges (12 atoms, 120 k-points): 21 s on 16 vCPUs (Intel Xeon)."]}}